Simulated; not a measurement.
{"formula": "BaHfSi3O9", "space_group": "P-6c2", "property": "point defect", "of": {"defect": "Si vacancy"}, "method": {"name": "HSE06 supercell at one k-point, with the atoms held where r²SCAN left them after a search in PBEsol, and corrected for its size", "program": "VASP 6.6.1, with our DFT code for the band gap and the permittivities, and pydefect 0.10.1 for the correction", "known_error": "This sort of defect wasn't checked systematically, but donors' levels deeper than 0.1 eV were 0.3 eV from measured ones on average, and anion vacancies' 0.5 eV; it binds localised holes less deeply than our study in r²SCAN, by up to 2 eV in the widest gaps."}, "notes": ["Charges from +2 to −4 were calculated, in a supercell of 84 atoms whose images lie 10.0 Å apart. There, at one mean-value k-point, away from Γ, VASP relaxed 53 defect structures with PBEsol, and then, with r²SCAN, the best at each charge that the defect held. A relaxation stops, often at its first step in the second functional, once it is predicted to gain under 4 meV more in the first or 8 meV in the second, and that gain is counted. One that runs out of steps may have up to 50 meV left. The size correction (after Kumagai and Oba) uses a static permittivity of 8.5 to 8.9 by axis.", "At a charge of −2 or above, the vacancy's holes can bond the anions around it in many ways. So further starting structures brought those anions together, or moved one towards the empty site. The most promising new structures, if any, were also relaxed in r²SCAN, and count where it finds them clearly lower. A still lower one isn't ruled out.", "Only the nearest neighbours are listed, so longer bonds may be left out.", "The remaining notes are on the crystal's structure and ground state.", "The gap in r²SCAN is typically 20 to 30% too narrow, by our tests."], "caution": "Some of these results are doubtful; see the notes after them.", "structure": {"cell": {"a": 6.772, "c": 10.021}, "sites": [["Ba", "2a", 0, 0, 0], ["Hf", "2c", "1/3", "2/3", 0], ["Si", "6k", 0.4443, 0.0529, 0.25], ["O", "6k", 0.4202, 0.2827, 0.25], ["O", "12l", 0.0869, 0.4081, 0.1165]], "relaxed_in": "r²SCAN", "starting_structure": "a calculated one from the Materials Project"}, "values": {"host_band_gap_eV": 6.48, "stable_charges": [2, 0, -1, -2, -4], "transition_levels": [{"charges": "+2/0", "above_valence_band_eV": 1.43, "below_conduction_band_eV": 5.05}, {"charges": "0/-1", "above_valence_band_eV": 2.69, "below_conduction_band_eV": 3.79}, {"charges": "-1/-2", "above_valence_band_eV": 3.08, "below_conduction_band_eV": 3.4}, {"charges": "-2/-4", "above_valence_band_eV": 3.86, "below_conduction_band_eV": 2.62}]}, "ground_state": {"method": "r²SCAN", "program": "our DFT code", "energy_above_hull_meV_per_atom": 0, "magnetic_order": "none"}, "notes_on_the_results": {"notes": ["VASP then ran HSE06 on eight of the defect's structures and on the perfect cell, with the atoms held. Those are the states that were stable in r²SCAN or might become so, and the hybrid hasn't tested any other charge. The valence-band top is the perfect cell's highest level, moved by r²SCAN's step from its k-point to the true top, and the gap of 6.5 eV is HSE06's by our DFT code. These values leave out spin–orbit coupling, which hardly changes the ground state's gap.", "A hybrid can put a charge's structures and spins in another order than r²SCAN does, and tends to favour bonds between anions. So any other one that r²SCAN had relaxed was to be repeated too, if by r²SCAN's differences of energy it would come within 0.2 eV of being stable in HSE06, or within 0.8 eV where it has more such bonds than r²SCAN's choice. That added one run, at a charge of 0. For the charge of 0, a state with one more such bond and no unpaired electron lies 0.19 eV below the first one that HSE06 ran, and takes its place. r²SCAN had put it 0.07 eV above its own choice.", "As the Fermi level rises through the gap, the defect's charge goes from +2 to 0, then −1, then −2, then −4. (+2/0) lies 1.43 eV above the valence-band top and 5.05 eV below the conduction-band bottom. It takes more than one electron at once (negative U), and there the charge +1 lies 0.13 eV higher. (0/−1) lies 2.69 eV above the valence-band top and 3.79 eV below the conduction-band bottom. (−1/−2) lies 3.08 eV above the valence-band top and 3.40 eV below the conduction-band bottom. (−2/−4) lies 3.86 eV above the valence-band top and 2.62 eV below the conduction-band bottom. It takes more than one electron at once (negative U), and there the charge −3 lies 0.19 eV higher.", "Counting from the valence-band top, the study from r²SCAN's energies, in the same gap, has (+2/+1) at 1.18 eV; (+1/0) at 1.47 eV; (0/−1) at 2.63 eV; (−1/−2) at 2.99 eV; (−2/−3) unsettled at 3.43 eV; (−3/−4) at 4.23 eV. That study's energy at a charge of −3 isn't plain r²SCAN's, whose self-interaction tends to spread a carrier. The trapped hole's energy is taken from its orbital, as calculated in the same structure without that carrier.", "At a charge of −4, one O atom nearby moves 1.2 Å away from the site, and then has 1 Si at 1.60 Å, while 2 other O atoms move 0.7 to 0.8 Å. At a charge of −2, one O atom nearby moves 1.1 Å away from the site, and then has 1 Si at 1.60 Å, while 4 other O atoms move 0.6 to 0.8 Å, and two O have formed a bond of 1.46 Å. At a charge of −1, with one unpaired electron and 95% of the atoms' spin on two O, one O atom nearby moves 1.1 Å away from the site, and then has 1 Si at 1.60 Å, while 4 other O atoms move 0.7 to 0.8 Å, and two O have formed a bond of 1.35 Å. At a charge of 0, one O atom nearby moves 1.7 Å, into the empty site, and then has 2 O at 1.42 to 1.51 Å, while one other O atom moves 1.2 Å away from the site. At a charge of +2, one O atom nearby moves 1.6 Å, into the empty site, and then has 2 O at 1.42 to 1.49 Å, while one other O atom moves 1.3 Å towards the site, and 4 atoms have between them formed 3 O–O bonds of 1.42 to 1.49 Å.", "At a charge of +1, HSE06 leaves a force of 1.8 eV/Å, net of any in the perfect cell, on an atom of a localised state that misses being stable by 0.13 eV, so that state might gain up to some tenths of an eV by relaxing. With self-interaction taken out, the study in r²SCAN traps a hole 4.23 eV from the valence-band top, at a charge of −3. Methods can differ by half an eV or more on such a carrier, even on one structure.", "HSE06 often makes so wide a gap too narrow, by a few tenths of an eV or, in the widest, by over 2 eV, so levels may lie further from one edge or both than is given, and one just inside the true gap may be missed."]}, "run_times": {"this_property": ["Our DFT code, r²SCAN single point (28 atoms, 48 k-points): 12 s on 4 vCPUs (AMD EPYC 9R45).", "Our DFT code, HSE06 single point with band energies (28 atoms, 18 k-points, bands at 1 k-point): 69 s on 16 vCPUs (AMD EPYC).", "Our DFT code, r²SCAN single point with band energies (28 atoms, 75 k-points, bands at 4 k-points): 25 s on 4 vCPUs (AMD EPYC).", "Our DFT code, r²SCAN DFPT Γ-point phonons, permittivity and Born charges with their ground state (28 atoms, 48 k-points, further k-points of its own for the field's response): 93 s on 16 vCPUs (AMD EPYC).", "pydefect, finite-size charge corrections, 58 runs: 2 to 5 s each on 4 vCPUs, summing to 2.4 min.", "Its runs, timed or not, include those on the perfect crystal, and the semilocal search for the defect's structures."]}}